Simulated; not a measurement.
{"formula": "Cs4CeY3S8", "space_group": "R-3m", "property": "relaxed structure and formation energy", "method": {"name": "r²SCAN+rVV10", "program": "dft"}, "notes": ["A learned potential took the relaxation's first steps, and DFT finished it. No distortion of lower symmetry was looked for, except any that an order of spins or orbitals brings, so the crystal may be unstable against one.", "The hull is built from a list of measured and predicted phases of these elements, in the same method. Most of those were relaxed by a learned potential and then loosely by DFT, which in a few left the potential's cell as it was.", "In our tests the cohesive energies of 22 transition metals missed by 0.4 eV per atom on average, and a compound carries its elements' errors in proportion.", "A label such as Cs1 counts that element's sites, in the structure's order.", "The formation energy is relative to bcc Cs, fcc Ce, hcp Y (ferromagnetic in r²SCAN+rVV10, unlike the real metal; the moments lower that metal by about 40 meV per Y atom) and orthorhombic S₈.", "Our list of phases has no other structure of this formula, so none was compared.", "r²SCAN leaves the 4f electron of trivalent Ce at the Fermi level, which can make an insulator a metal. A partly filled 4f shell has several states in r²SCAN, and a calculation can end in one that is up to 0.1 eV per atom above the lowest.", "Beside the open 4f shell of trivalent Ce, Eu or Yb, the gap in r²SCAN+rVV10 usually opens at the 4f levels, and was 4 to 8 times too narrow in our tests on five oxides.", "r²SCAN+rVV10 can choose the wrong magnetic order, or give one to a crystal that really has none.", "The moment on Ce is the spin alone, without the orbital moment, which opposes the spin and is usually larger."], "caution": "Some of these results are doubtful; see the notes after them.", "structure": {"cell": {"a": 8.223, "c": 24.068}, "sites": [["Cs", "3a", 0, 0, 0], ["Cs", "9e", 0.5, 0, 0], ["Ce", "3b", 0, 0, 0.5], ["Y", "9d", 0.5, 0, 0.5], ["S", "6c", 0, 0, 0.2275], ["S", "18h", 0.1623, 0.8377, 0.1051]], "relaxed_in": "r²SCAN+rVV10", "before_relaxation": {"source": "a calculated one from the Alexandria database", "space_group": "R-3m", "cell": {"a": 8.307, "c": 24.18}, "sites": [["Cs", "3a", 0, 0, 0], ["Cs", "9e", 0.5, 0, 0], ["Ce", "3b", 0, 0, 0.5], ["Y", "9d", 0.5, 0, 0.5], ["S", "6c", 0, 0, 0.2271], ["S", "18h", 0.1633, 0.8367, 0.1057]]}}, "values": {"formation_energy_eV_per_atom": -2.161, "energy_above_hull_meV_per_atom": 7, "cohesive_energy_eV_per_atom": 4.98, "band_gap_eV": 0.5, "density_g_per_cm3": 4.22, "volume_Å3_per_atom": 29.36, "magnetic_order": "ferromagnetic", "kind_of_order_is_decided_in_this_method": false, "net_moment_μB_per_formula_unit": 1.0, "dimensions_of_bonding": 3, "is_polar": false, "nearest_neighbours_Å": {"Y–S": 2.77, "Ce–S": 2.85, "Cs–S": 3.43}, "neighbours": {"Cs1": "6 S at 3.43 Å", "Cs2": "6 S (2 at 3.48 and 4 at 3.49 Å)", "Ce": "6 S at 2.85 Å [CeS₆ octahedron, angles 85 to 95°]", "Y": "6 S (4 at 2.77 and 2 at 2.79 Å) [YS₆ octahedron, angles 85 to 95°]", "S1": "3 Y at 2.79 Å and 3 Cs at 3.48 Å", "S2": "2 Y at 2.77 Å, 1 Ce at 2.85 Å and 3 Cs (1 at 3.43 and 2 at 3.49 Å)"}, "lowest_mixture_of_other_formulas": [{"formula": "CsYS2", "space_group": "P6_3/mmc", "share_of_atoms": 0.75, "formation_energy_eV_per_atom": -2.181, "structure_is_by_analogy": true}, {"formula": "CsCeS2", "space_group": "P6_3/mmc", "share_of_atoms": 0.25, "formation_energy_eV_per_atom": -2.132, "structure_is_by_analogy": true}], "energy_above_that_mixture_meV_per_atom": 7}, "notes_on_the_results": {"notes": ["Another state ties with parallel spins, which are shown by convention.", "Through its 6 S, Ce shares edges with 6 Y. Through its 6 S, Y shares edges with 2 Ce and 4 Y. That count leaves out Cs.", "The magnetic order is undecided, since the lowest states are too close to rank with confidence. The spins lie 8.2 Å or more apart and hardly couple, so they would be paramagnetic at all but the lowest temperatures.", "Whether the band gap is direct is left open, since the calculated cell is nearly 4 copies of a smaller one, whose bands it folds together."], "on_the_method": {"known_error": "On compounds with a large volume per atom in our tests, it missed measured formation enthalpies by 0.06 eV per atom and volumes by 1.7% on average. Its competing phases and elements may have used any of our builds. Put on one zero, their energies agreed within 0.13 meV per atom in nine of ten, but about one magnetic run in fifty ended in another state."}}, "run_times": {"relaxation_and_ground_state": ["The learned potential PET-MAD, first guess at the structure, which DFT may not use (16 atoms): 11 s on 4 vCPUs (AMD EPYC).", "r²SCAN+rVV10 single point (16 atoms, 25 k-points, spin-polarised): 35 s on 4 vCPUs (AMD EPYC).", "r²SCAN+rVV10 single point, 8 runs (spin-polarised): from 23 s (16 atoms, 50 k-points, light settings) to 81 s (32 atoms, 54 k-points) on 16 vCPUs, summing to 5.4 min.", "r²SCAN+rVV10 relaxation (16 atoms, 50 k-points, spin-polarised, 6 steps): 3.0 min on 16 vCPUs (Intel Xeon).", "r²SCAN+rVV10 single point (16 atoms, 50 k-points, light settings): 21 s on 4 vCPUs (Intel Xeon).", "r²SCAN+rVV10 single point with band energies, 2 runs (16 atoms, 108 k-points, spin-polarised): 28 s (bands at 48 k-points) and 48 s (bands at 11 k-points) on 16 vCPUs.", "Together these used 2.7 vCPU-hours."]}}